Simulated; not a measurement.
{"formula": "Ba2RuIrO6", "space_group": "R-3m", "property": "relaxed structure and formation energy", "method": {"name": "r²SCAN", "program": "dft", "known_error": "On oxides and halides in our tests, it missed measured formation enthalpies by 0.07 eV per atom and volumes by 1% on average. Its competing phases and elements may have used any of our builds. Put on one zero, their energies agreed within 0.13 meV per atom in nine of ten, but about one magnetic run in fifty ended in another state."}, "notes": ["A learned potential took the relaxation's first steps, and DFT finished it. No distortion of lower symmetry was looked for, except any that an order of spins or orbitals brings, so the crystal may be unstable against one.", "The values with spin–orbit coupling rest on a further run, with no atom moved and the spins started along c. All the others leave it out.", "The hull is built from a list of measured and predicted phases of these elements, in the same method. Most of those were relaxed by a learned potential and then loosely by DFT, which in a few left the potential's cell as it was.", "In our tests the cohesive energies of 22 transition metals missed by 0.4 eV per atom on average, and a compound carries its elements' errors in proportion.", "A label such as Ba1 counts that element's sites, in the structure's order.", "The formation energy is relative to bcc Ba, hcp Ru, fcc Ir and O₂ molecules.", "Our list of phases has no other structure of this formula, so none was compared.", "The magnetic orders were compared without spin–orbit coupling, which is strong on Ru, and can change which is lowest.", "r²SCAN can choose the wrong magnetic order, or give one to a crystal that really has none."], "caution": "Some of these results are doubtful; see the notes after them.", "structure": {"cell": {"a": 5.745, "c": 28.888}, "sites": [["Ba", "6c", 0, 0, 0.1252], ["Ba", "6c", 0, 0, 0.2887], ["Ru", "6c", 0, 0, 0.4097], ["Ir", "3a", 0, 0, 0], ["Ir", "3b", 0, 0, 0.5], ["O", "18h", 0.1544, 0.8456, 0.4539], ["O", "18h", 0.1648, 0.8352, 0.0401]], "relaxed_in": "r²SCAN", "before_relaxation": {"source": "a calculated one from the Alexandria database", "space_group": "R-3m", "cell": {"a": 5.829, "c": 28.959}, "sites": [["Ba", "6c", 0, 0, 0.1248], ["Ba", "6c", 0, 0, 0.2888], ["Ru", "6c", 0, 0, 0.411], ["Ir", "3a", 0, 0, 0], ["Ir", "3b", 0, 0, 0.5], ["O", "18h", 0.1563, 0.8437, 0.4552], ["O", "18h", 0.1629, 0.8371, 0.0402]]}}, "values": {"formation_energy_eV_per_atom": -1.937, "energy_above_hull_meV_per_atom": 7, "cohesive_energy_eV_per_atom": 5.39, "band_gap_eV": 0.48, "gap_is_direct": false, "least_direct_gap_eV": 0.63, "density_g_per_cm3": 8.01, "volume_Å3_per_atom": 13.76, "magnetic_order": "antiferromagnetic", "kind_of_order_is_decided_in_this_method": false, "net_moment_μB_per_formula_unit": 0.0, "formation_energy_with_spin_orbit_eV_per_atom": -1.947, "band_gap_with_spin_orbit_eV": 0.4, "dimensions_of_bonding": 3, "is_polar": false, "nearest_neighbours_Å": {"Ru–O": 1.98, "Ir–O": 2.01, "Ba–O": 2.83}, "neighbours": {"Ba1": "12 O (6 at 2.88, 3 at 2.95 and 3 at 3.09 Å) [BaO₁₂ anticuboctahedron]", "Ba2": "12 O (3 at 2.83, 6 at 2.88 and 3 at 2.97 Å) [BaO₁₂ cuboctahedron]", "Ru": "6 O (3 at 1.98 and 3 at 2.00 Å) [RuO₆ octahedron, angles 84 to 95°]", "Ir1 and Ir2": "6 O at 2.01 to 2.03 Å [IrO₆ octahedron, angles 82 to 98°]", "O1 and O2": "1 Ru at 1.98 to 2.00 Å, 1 Ir at 2.01 to 2.03 Å (Ru–O–Ir 81 to 177°) and 4 Ba at 2.83 to 3.09 Å"}, "shortest_distances_of_other_pairs_Å": {"Ru–Ir": 2.61, "Ba–Ru": 3.44, "Ba–Ir": 3.53}, "lowest_mixture_of_other_formulas": [{"formula": "Ba3Ru2IrO9", "space_group": "R-3m", "share_of_atoms": 0.6, "formation_energy_eV_per_atom": -1.984, "structure_is_by_analogy": true}, {"formula": "Ba4RuIr2O10", "space_group": "Cmc2_1", "share_of_atoms": 0.34, "formation_energy_eV_per_atom": -2.049, "structure_is_by_analogy": true}, {"formula": "IrO2", "space_group": "P4_2/mnm", "share_of_atoms": 0.06, "formation_energy_eV_per_atom": -0.949, "structure_is_from": "the Materials Project"}], "energy_above_that_mixture_meV_per_atom": 7}, "notes_on_the_results": {"notes": ["Through its 12 O, Ba1 shares faces with 7 Ba, 3 Ru and 4 Ir, and corners with 9 Ba and 3 Ru. Through its 12 O, Ba2 shares faces with 7 Ba, 4 Ru and 3 Ir, and corners with 9 Ba and 3 Ir. Through its 6 O, Ru shares faces with 7 Ba and 1 Ir, and corners with 3 Ba and 3 Ir. Through its 6 O, Ir1 shares faces with 8 Ba, and corners with 6 Ru. Through its 6 O, Ir2 shares faces with 6 Ba and 2 Ru, and corners with 6 Ba.", "The magnetic order is undecided, since a last start reached a state below the one that is given, and no other orders were tried there.", "Relaxed from bonds that are long and short in turn from ion to ion, which the starting structure's symmetry forbids, the crystal reaches a state with opposed spins that lies 23 meV per Ru below the state that is given, with a gap of about 0.6 eV. That shifts atoms by up to 0.30 Å, and the gain includes any tilts or other moves that come with it. So it would distort, and the values are the undistorted crystal's.", "The band gap is indirect, from the zone-boundary point k = (0, 0, 1.5) to a point near k = (0.33, 0.3, 0.13). The least direct gap lies at a point near k = (0.31, 0.32, 0.93). Here k is in the reciprocal axes of the conventional cell.", "Without a U, the gap in r²SCAN of a compound with moments on an open d shell can be several times too narrow."]}, "run_times": {"relaxation_and_ground_state": ["The learned potential PET-MAD, first guess at the structure, which DFT may not use (20 atoms): 14 s on 4 vCPUs (AMD EPYC).", "r²SCAN single point, 5 runs (20 atoms): from 12 s (108 k-points, light settings) to 30 s (108 k-points, spin-polarised, light settings) on 4 vCPUs (AMD EPYC), summing to 98 s.", "r²SCAN single point, 14 runs (spin-polarised): from 11 s (20 atoms, 128 k-points, light settings) to 64 s (20 atoms, 192 k-points) on 16 vCPUs (AMD EPYC), summing to 6.6 min.", "r²SCAN relaxation, 9 runs (spin-polarised): from 20 s (20 atoms, 196 k-points, 6 steps) to 3.2 min (20 atoms, 168 k-points, 12 steps) on 16 vCPUs, summing to 14 min.", "r²SCAN single point, 2 runs (20 atoms, 108 k-points, spin-polarised, light settings): 33 to 34 s each on 4 vCPUs (AMD EPYC).", "r²SCAN single point (40 atoms, 64 k-points, spin-polarised, light settings): 29 s on 16 vCPUs (AMD EPYC).", "r²SCAN single point (20 atoms, 32 k-points, spin-polarised): 15 s on 4 vCPUs (AMD EPYC).", "r²SCAN single point, 2 runs (20 atoms, spin-polarised): 14 s (200 k-points) and 14 s (196 k-points) on 16 vCPUs (AMD EPYC).", "r²SCAN relaxation (20 atoms, 196 k-points, spin-polarised, 5 steps): 22 s on 16 vCPUs (AMD EPYC).", "r²SCAN single point with band energies, 3 runs (20 atoms, 200 k-points, spin-polarised): from 25 s (bands at 11 k-points) to 54 s (bands at 68 k-points) on 16 vCPUs (AMD EPYC), summing to 1.8 min.", "r²SCAN single point with band energies (20 atoms, 49 k-points, bands at 11 k-points, spin-polarised): 34 s on 4 vCPUs (AMD EPYC).", "r²SCAN+SOC single point with band energies (20 atoms, 49 k-points, bands at 11 k-points): 66 s on 16 vCPUs (AMD EPYC).", "Together these used 6.8 vCPU-hours."]}}